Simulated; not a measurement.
{"formula": "Ca3Mn2O7", "space_group": "Cmcm", "property": "effective masses", "method": {"name": "r²SCAN+U without spin–orbit coupling or phonons, as the bare bands' conductivity masses, averaged over each edge's carriers at 300 K", "program": "The DFT code and BoltzTraP2 26.3.1"}, "notes": ["A carrier's mass is the harmonic mean over directions.", "The distance to the next band is the least at one k-point, among the states within 0.1 eV of the edge.", "The moments are held in their order, which a real crystal may have lost at 300 K. Another order, even of nearly the same energy, can halve or double a heavy mass.", "Values are capped at 50 mₑ. A heavier mass is only rough, and the interpolation's noise can make it far too light.", "These masses can depend strongly on the U, and with the same U two codes differed by a quarter in one of our tests. Real carriers in such a crystal may hop as small polarons, which are left out.", "The remaining notes are on the crystal's structure and ground state.", "In our tests on oxides, the gap in r²SCAN with a U missed measured ones by 0.5 eV on average, and was about as often too wide as too narrow.", "r²SCAN+U can choose the wrong magnetic order, or give one to a crystal that really has none."], "caution": "Some of these results are doubtful; see the notes after them.", "values": {"electron_mass_mₑ": 0.56, "electron_masses_by_direction_mₑ": {"along b": 0.34, "along c": 0.41, "along a": "over 50"}, "electron_density_of_states_mass_mₑ": 1.5, "effective_density_of_conduction_states_at_300_K_per_cm3": 4.8e+19, "distance_to_the_next_conduction_band_of_its_spin_eV": 0.0, "hole_mass_mₑ": 4.7, "hole_masses_by_direction_mₑ": {"along c": 3.1, "along b": 3.6, "along a": 22}, "hole_density_of_states_mass_mₑ": 7.0, "effective_density_of_valence_states_at_300_K_per_cm3": 4.6e+20, "distance_to_the_next_valence_band_of_its_spin_eV": 0.0}, "structure": {"cell": {"a": 19.068, "b": 5.318, "c": 5.237}, "sites": [["Ca", "4c", 0, 0.2447, 0.25], ["Ca", "8g", 0.1854, 0.2387, 0.25], ["Mn", "8g", 0.0986, 0.7482, 0.25], ["O", "4c", 0, 0.683, 0.25], ["O", "8e", 0.0849, 0, 0], ["O", "8e", 0.3886, 0, 0], ["O", "8g", 0.1964, 0.7999, 0.25]], "relaxed_in": "r²SCAN+U (U = 1.7 eV on Mn)", "starting_structure": "a calculated one from the Materials Project"}, "ground_state": {"method": "r²SCAN+U", "program": "dft", "energy_above_hull_meV_per_atom": 10, "magnetic_order": "antiferromagnetic"}, "notes_on_the_results": {"notes": ["Electrons: 0.34 mₑ along b, 0.41 along c and 170 along a, with a harmonic mean of 0.56. Their density-of-states mass, with all bands and valleys, is 1.55 mₑ. At the edge's own wavevector, the next band of its spin lies 0.01 eV higher. Among the states within 0.1 eV of the edge, that vertical distance falls to zero.", "The gap of these bands, 1.57 eV, is well under HSE06's, 2.69, but HSE06 can overstate the gaps of such compounds, so either may be the nearer.", "The magnetic cell is twice as large as the crystal's primitive cell. That folds the bands, so the next band can be the same one, brought from another wavevector."], "on_the_method": {"known_error": "We have no test on magnets or on bands as narrow as its holes', whose masses depend strongly on the functional and the U, and whose real carriers often hop as small polarons."}}, "run_times": {"this_property": ["r²SCAN+U single point with band energies, 9 runs (48 atoms, 72 k-points, spin-polarised): from 29 s (bands at 2 k-points) to 2.5 min (bands at 160 k-points) on 16 vCPUs (AMD EPYC), summing to 14 min.", "BoltzTraP2, band interpolation and Boltzmann transport (48 atoms, 52 bands, 268 irreducible k-points): 32 s on 4 vCPUs (AMD EPYC).", "Together these used 3.8 vCPU-hours."]}}